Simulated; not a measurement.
{"formula": "C", "space_group": "R-3m", "property": "relaxed structure and formation energy", "method": {"name": "r²SCAN+rVV10", "program": "dft", "known_error": "On layered crystals in our tests, it missed measured formation enthalpies by 0.08 eV per atom and volumes by 1.9% on average."}, "notes": ["The hull is built from a list of measured and predicted phases of these elements, in the same method. Most of those were relaxed by a learned potential and then loosely by DFT, which in a few left the potential's cell as it was."], "caution": "Some of these results are doubtful; see the notes after them.", "values": {"formation_energy_eV_per_atom": 0.0, "energy_above_hull_meV_per_atom": 0, "cohesive_energy_eV_per_atom": 7.71, "band_gap_eV": 0.0, "states_at_fermi_level_per_eV_per_atom": 0.002, "unenhanced_sommerfeld_coefficient_mJ_per_K2_per_mol_of_atoms": 0.005, "density_g_per_cm3": 2.28, "volume_Å3_per_atom": 8.74, "magnetic_order": "none", "dimensions_of_bonding": 2, "is_polar": false, "nearest_neighbours_Å": {"C–C": 1.42}, "neighbours": {"C": "3 C at 1.42 Å"}}, "measured": ["Measured at an unlisted temperature: a = 2.456 Å and c = 10.041 Å (Lipson and Stokes, Proceedings of the Royal Society of London A Mathematical and Physical Sciences, 1942; COD 1200018). Cells that old were often given in kX units, and so may be 0.2% too short. The relaxed volume is the same. In the measured cell, the relaxed fractional coordinates put every atom within 0.03 Å of its measured place.", "Measured on C (graphite, P63/mmc): Sommerfeld coefficient 0.0138 mJ/(K²·mol of atoms).", "Measured on C (graphite, P63/mmc): Sommerfeld coefficient 0.0138 mJ/(K²·mol of atoms) (single crystal, natural crystal, measured down to 0.4 K, low-temperature calorimetry).", "Measured on C (diamond, Fd-3m): band gap 5.3 eV (298 K).", "Measured on C (phase not stated): band gap 5.33 eV (insulating carbon (diamond)).", "Measured on C (diamond): band gap 5.5 eV (indirect, CVD diamond, EELS).", "Measured on C (Fd-3m): cohesive energy 7.55 eV per atom (with the zero-point energy taken out).", "Measured on C (phase not stated): cohesive energy 7.37 eV per atom (0 K).", "Measured on C (diamond, Fd-3m): cohesive energy 711 kJ/mol, or 7.37 eV per atom (0 K).", "Measured on C (graphite, P63/mmc): density 2.22 g/cm³ (theoretical density).", "Measured on C (graphite, P63/mmc): density 2.26 g/cm³ (298 K).", "Measured on C (hex, P63/mmc): density 2.26 g/cm³.", "Measured on C (diamond, Fd-3m): formation enthalpy 0.4532 kcal/mol (298 K, relative to graphite).", "Measured on C (diamond, Fd-3m): formation enthalpy 1.897 kJ/mol (298 K, from graphite).", "Measured on C (diamond, Fd-3m): formation enthalpy 1.897 kJ/mol, or 0.01966 eV/atom (298 K, from graphite).", "Measured: volume 8.74 Å³/atom (diffraction)."], "structure": {"cell": {"a": 2.455, "c": 10.049}, "sites": [["C", "6c", 0, 0, 0.1667]], "relaxed_in": "r²SCAN+rVV10", "before_relaxation": {"source": "a measured one from the Crystallography Open Database", "space_group": "R-3m", "cell": {"a": 2.456, "c": 10.041}, "sites": [["C", "6c", 0, 0, 0.164]]}}, "notes_on_the_results": {"notes": ["DFT reaches this structure both by itself and after a learned potential has taken the relaxation's first steps. No distortion of lower symmetry was looked for, except any that an order of spins or orbitals brings, so the crystal may be unstable against one.", "The states at the Fermi level are averaged over about 0.1 eV. The mesh of k-points doesn't resolve so few, so they and the Sommerfeld coefficient are only rough.", "The strongest bonds, judged by their lengths, form layers, and the shortest contact between those is C–C at 3.35 Å.", "The formation energy is relative to graphite.", "Another structure of this formula, a measured one (COD 9011577) in space group P6_3/mmc, is level with the crystal, and has nearly the same volume.", "No moments survive from a start with parallel spins.", "Any gap is under 0.05 eV, as the valence and conduction bands touch or nearly do. They are at most 0.04 eV apart.", "Its bands, in r²SCAN+rVV10, touch or overlap only slightly, and that functional can close a real gap."]}, "run_times": {"relaxation_and_ground_state": ["r²SCAN+rVV10 single point, 2 runs (2 atoms, spin-polarised): 4 s (500 k-points) and 5 s (675 k-points) on 4 vCPUs (Intel Xeon).", "r²SCAN+rVV10 relaxation, 6 runs (2 atoms): from 4 s (675 k-points, 3 steps) to 18 s (500 k-points, 12 steps) on 4 vCPUs (Intel Xeon), summing to 65 s.", "r²SCAN+rVV10 single point with band energies, 5 runs (2 atoms, 1,323 k-points): from 3 s (bands at 7 k-points) to 14 s (bands at 3,808 k-points) on 4 vCPUs (Intel Xeon), summing to 33 s.", "Together these used 7.1 vCPU-minutes."]}}